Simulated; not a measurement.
{"fragment": "SiClI3", "formula": "SiClI3", "face": "C54-TiSi₂(111)", "about": "Part of a network of reactions for the thermal atomic layer deposition of TiSi2 on itself. The slab was cut from the crystal at rev-vdW-DF2's lattice (a = 4.805, b = 8.267, c = 8.541 Å), and is 6.9 Å thick, with its lowest 42% of atoms held and Si outermost. In rev-vdW-DF2 it had the lowest surface energy of 26 endings of 9 low-index faces that aren't polar, each in its smallest cell, at chemical potentials midway between those of the film's equilibria with its two neighbouring solids. In rev-vdW-DF2's tests of this slab with Cl, CO and an adatom, a finer k-mesh than the energies' moved an energy of adsorption by up to 0.01 eV (1.1%), a wider cell (where the site was the same) by 0.006 eV (0.5%), and more held layers by 0.04 eV (3.5%), where the percentages are of those energies' mean size. The film is taken to be this form of the crystal, though it may grow in another, or be amorphous.", "method": "Plane-wave PAW DFT. rev-vdW-DF2 made the structures and vibrations, from starts that learned potentials proposed, and r²SCAN+rVV10, optB88-vdW and RPBE are single points on those structures. optB88-vdW is close kin to rev-vdW-DF2, so their agreement shows little, and RPBE has no dispersion, so it binds large fragments too weakly. A star marks what is adsorbed. Each fragment is alone in its cell on a clean face, where a film that grows is crowded and rough. Energies are electronic, with no zero-point energy unless they say so. The slab is Ti24Si48, with its lowest 30 atoms held, in a cell of 1.36 nm² by 25 Å, with a dipole correction. Its k-mesh is 2×2 shifted for structures and 3×3 for energies, which are extrapolated from a Gaussian smearing of 0.2 eV. Each energy had a search for lower electronic states. rev-vdW-DF2's also tested for a magnet, and the other methods have spin only where it found one. Free molecules and solids were relaxed in rev-vdW-DF2 too, in cells and meshes of their own, and each method has one cutoff for them and the slab. Atoms count as bonded within 1.22 times the sum of their covalent radii plus 0.1 Å, and hollows of different stacking aren't told apart. Wavenumbers are with the slab held still, so by the reduced mass the stretch of a bond to one of its atoms is too low, by up to about half where that atom is much the lighter.", "search": "The learned potential PET-MAD relaxed 112 starts, which were made by bringing the free molecule down onto the face, so a form that lies behind a barrier isn't among them. It then tried 96 changes to the lowest. Another learned potential relaxed 144 more starts. DFT relaxed 5 of the proposed structures.", "known_errors": ["Against 9 binding energies of H, O and small molecules on Ru, Rh and Ir, derived from measurements, the mean absolute error was 0.33 eV (29% of the mean size) in rev-vdW-DF2, 0.49 (43%) in r²SCAN+rVV10, 0.33 (29%) in optB88-vdW and 0.29 (25%) in RPBE. In rev-vdW-DF2, all of them were too strong. RPBE's error is mostly that of NH₃ and two alkanes, which it binds too weakly or not at all. In rev-vdW-DF2, 7 differences between them of over 0.2 eV (0.61 on average) were 25% off, and 100% had the right sign. So rev-vdW-DF2 missed our pass mark (0.2 eV and 25%, with differences under 50% off and 85% right in sign). Trends between faces are barely tested. No measured case had a halogen, a precursor or a large ligand, or was on Mo or a compound.", "A random 75 early fragments were searched again, about three times as hard and from another seed. In rev-vdW-DF2 that found a state over 0.1 eV lower (3% of a mean formation energy) in 6 of them, by at most 0.8 eV. The larger ones among them had had about 50 to 65 starts on PET-MAD, where later ones have 112."], "adsorption_energy_eV": {"reaction": "SiClI3(g) → SiClI3*", "rev-vdW-DF2": -0.73, "r²SCAN+rVV10": -0.68, "optB88-vdW": -0.81, "RPBE": 0.4, "range": "1.21 eV, 185% of their mean size (0.13 eV without RPBE)", "signs": "differ, but only by RPBE's"}, "formation_energy_eV": {"reaction": "HCl(g) + SiH4(g) + 3 HI(g) → SiClI3* + 4 H2(g)", "rev-vdW-DF2": -3.48, "r²SCAN+rVV10": -3.54, "optB88-vdW": -3.64, "RPBE": -2.0, "range": "1.64 eV, 52% of their mean size (0.16 eV without RPBE)", "signs": "agree"}, "desorption": {"about": "Whole, by detailed balance with an ideal gas, assuming that every collision sticks with no barrier, on 15 sites a nm². It may react sooner. The adsorbate's atoms vibrate harmonically on a rigid slab, with imaginary modes and those under 50 cm⁻¹ raised to that, which understates the entropy of what is loosely bound.", "°C": [200, 300, 400], "rev-vdW-DF2_zero_point_change_on_adsorbing_eV": 0.01, "free_energy_of_adsorption_at_10_Pa_eV": {"rev-vdW-DF2": [0.62, 0.89, 1.15], "r²SCAN+rVV10": [0.67, 0.93, 1.2], "optB88-vdW": [0.54, 0.8, 1.07]}, "log10_rate_constant_per_s": {"rev-vdW-DF2": [10.2, 11.3, 12.1], "r²SCAN+rVV10": [10.7, 11.7, 12.5], "optB88-vdW": [9.3, 10.6, 11.5], "range": [1.4, 1.1, 1.0]}, "unbound_at_this_structure_or_too_weakly_bound_for_a_rate_in": ["RPBE"]}, "in_rev-vdW-DF2": {"bonded": "I to 1 Ti", "bonds_to_the_slab_Å": {"I4–Ti(s)": [3.08]}, "own_bonds_Å": {"Cl1–Si2": 2.06, "Si2–I3": 2.46, "Si2–I4": 2.55, "Si2–I5": 2.46}, "bader_charge_e": -0.08, "bader_charges_e": {"Cl1": -0.71, "Si2": 1.74, "I3": -0.4, "I4": -0.31, "I5": -0.39}, "work_function_eV": {"clean": 4.68, "with_it": 4.53}, "d_band_centre_of_the_bonded_atoms_when_clean_eV": 1.13, "largest_move_of_a_slab_atom_Å": 0.13, "wavenumbers_cm-1": "11 17 21 31 34 49 68 70 101 105 113 173 343 384 526", "poses_and_their_eV_above_it_on_the_structures_mesh": [["I to 1 Ti", 0.0], ["I to 1 Si and 1 Ti", 0.07], ["no bond to the slab", 0.08], ["I to 1 Ti", 0.12]], "structure_Å": "Cl1 0.00 0.00 5.51; Si2 -0.44 0.50 3.56; I3 -0.20 2.93 3.25; I4 1.24 -0.72 2.08; I5 -2.71 -0.21 2.97; Ti(s) 0.52 -0.29 -0.89"}, "run_times": ["a search for a fragment's poses with the learned potential PET-MAD (77 atoms): 489 s on 16 vCPUs (AMD EPYC).", "relaxations with a learned potential, and not DFT (77 atoms): 8 s on one shared H100.", "rev-vdW-DF2 relaxation of a slab, 6 runs (72 to 77 atoms): 25 to 215 s each on 16 vCPUs (AMD EPYC).", "rev-vdW-DF2 single point on a slab, with a search for lower electronic states, 4 runs (72 to 77 atoms): 14 to 312 s each on 16 vCPUs (AMD EPYC).", "r²SCAN+rVV10 single point on a slab, with a search for lower electronic states, 2 runs (72 to 77 atoms): 85 to 148 s each on 16 vCPUs (AMD EPYC).", "optB88-vdW single point on a slab, with a search for lower electronic states, 2 runs (72 to 77 atoms): 27 to 53 s each on 16 vCPUs (AMD EPYC).", "RPBE single point on a slab, with a search for lower electronic states, 2 runs (72 to 77 atoms): 19 to 43 s each on 16 vCPUs (AMD EPYC).", "rev-vdW-DF2 force constants of an adsorbate by finite differences in the DFT code (77 atoms): 571 s on 16 vCPUs (AMD EPYC)."]}